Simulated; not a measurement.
{"material": "amorphous Al₀.₇Ca₀.₃O₁.₃₅ on SiGe₃", "family": "amorphous insulators on silicon, germanium and other cubic channels", "design": {"channel": "SiGe3", "host": "Al", "guest": "Ca", "share": 0.3, "nitrogen": 0}, "what": "one periodic stack of amorphous Al₀.₇Ca₀.₃O₁.₃₅ and SiGe₃(001), with two interfaces", "formula": "Al42Ca18Ge64O97Si24", "method": "A stack is periodic, with two abrupt interfaces on SiGe₃(001), and has no native oxide, interlayer, hydrogen or fixed charge. The insulator has just enough extra anions to take the electrons of the faces' cut bonds. The channel is an unstrained, ordered cell of eight atoms, and not a random alloy. The insulator was melted and quenched between the faces by the learned potential PET-MAD, with every mass set to 25 u, under restraints that keep the channel whole, its back bonds free of anions, the anions apart and the film unpolarised. Then r²SCAN relaxed it for up to about eight steps at one k-point, with the channel's inner planes held, and lined up the two sides by the potentials at their atoms. The insulator's edges are medians over 6 cells of the glass alone, which PET-MAD quenched and r²SCAN relaxed. They are from PBE0 with 1/ε∞ of exact exchange, in one snapshot of PET-MAD's zero-point and 300 K vibrations. The channel's edges are HSE06's at r²SCAN's lattice, with the valence edge raised as spin–orbit coupling raises r²SCAN's. The code is our DFT code, but for the channel's lattice and spin–orbit shift and the glass's ε∞, which are VASP's.", "check_against_measurements": {"summary": "This method failed its check, against internal photoemission from one group on 12 channels and photoemission from seven groups on silicon. Between channels, a change in the insulator's conduction edge over the channel's valence edge was 0.68 eV off (root mean square), where 0.5 was allowed and predicting no change gives 0.70. A change of insulator was 0.69 eV off for electrons, against 0.64, and 0.87 for holes, against 0.92. Without silica, both were about twice as far off as predicting no change. Against internal photoemission, the conduction edges of insulators other than silica lay 0.5 eV too low on silicon, on average, and 0.5 eV too high on germanium. Barriers for holes were 0.7 eV too high on average, and Al₂O₃'s and HfO₂'s on silicon 0.9 to 2.3 eV too high. Nine of the alloy channels weren't compared, SiGe among them. The channel's gap, which the barrier for electrons subtracts, is unchecked, as are the density, the permittivity and the bonds.", "properties": {}}, "caveats": ["The potential feels no long-range field, and it sets where the ions near the interface end up, and so the interface's dipole. Melting eight pairs again in r²SCAN moved their mean barriers by up to 0.7 eV, and the standard errors leave that out.", "A stack has a gap if r²SCAN gives it over 0.3 eV at its one k-point. The others are averaged in, and the mean is unsound if they are the majority.", "By our own rule, a cell is partly crystallised if its cations' strongest Bragg peak is over half a perfect crystal's. Glassy ones have 0.15 to 0.4 of it, and some lie between.", "The hybrid's gaps of these glasses can miss those of real films by about 2 eV either way. Silica's is 9.9 eV against a measured 8.9 (Afanas'ev and Stesmans, 2000)."], "this_stack": {"electron_barrier_ev": 2.067, "hole_barrier_ev": 3.987, "r2scan_gap_at_one_k_point_ev": 1.002}, "mean_of_all_stacks": {"electron_barrier_ev": 2.536, "hole_barrier_ev": 3.516, "percent_with_a_gap": 80.0}, "partly_crystallised": false, "strongest_bragg_peak_of_the_cations": 0.182, "mean_atom_of_the_channel_faces": {"bonds_to_insulator_anions": 2.062, "bonds_to_insulator_cations": 0.062, "bonds_along_the_face": 0.0, "share_with_under_four_bonds": 0.0}, "largest_force_left_ev_angstrom": 0.07, "quench_ps": 14.1, "structure_from_learned_potential": {"lattice_angstrom": [[11.229, 0.0, 0.0], [0.0, 11.229, 0.0], [0.0, 0.0, 32.966]], "sites_fractional": [["Ge", 0.0355, 0.038, 0.4141], ["Ge", 0.2353, 0.2486, 0.4257], ["Ge", 0.9858, 0.4793, 0.4493], ["Ge", 0.2534, 0.7745, 0.4166], ["Ge", 0.4729, 0.9746, 0.4271], ["Ge", 0.7812, 0.2731, 0.4311], ["Ge", 0.539, 0.5295, 0.4297], ["Ge", 0.7588, 0.7382, 0.4199], ["Ge", 0.3774, 0.1307, 0.3845], ["Ge", 0.3789, 0.6212, 0.3856], ["Ge", 0.8693, 0.1354, 0.3812], ["Ge", 0.8955, 0.6065, 0.3851], ["Si", 0.1202, 0.3928, 0.3868], ["Si", 0.1377, 0.8936, 0.3729], ["Si", 0.6454, 0.3865, 0.386], ["Si", 0.6284, 0.8797, 0.3845], ["Si", 0.2634, 0.0141, 0.3371], ["Si", 0.251, 0.4983, 0.3428], ["Si", 0.7492, 0.0008, 0.3416], ["Si", 0.757, 0.5034, 0.3408], ["Ge", 0.006, 0.2607, 0.3419], ["Ge", 0.0039, 0.7524, 0.3412], ["Ge", 0.5105, 0.2589, 0.3441], ["Ge", 0.5036, 0.7517, 0.3422], ["Ge", 0.1264, 0.1236, 0.298], ["Ge", 0.3736, 0.3764, 0.298], ["Ge", 0.1264, 0.6236, 0.298], ["Ge", 0.3736, 0.8764, 0.298], ["Ge", 0.6264, 0.1236, 0.298], ["Ge", 0.8736, 0.3764, 0.298], ["Ge", 0.6264, 0.6236, 0.298], ["Ge", 0.8736, 0.8764, 0.298], ["Ge", 0.0014, 0.9986, 0.2545], ["Ge", 0.2486, 0.2514, 0.2545], ["Ge", 0.0014, 0.4986, 0.2545], ["Ge", 0.2486, 0.7514, 0.2545], ["Ge", 0.5014, 0.9986, 0.2545], ["Ge", 0.7486, 0.2514, 0.2545], ["Ge", 0.5014, 0.4986, 0.2545], ["Ge", 0.7486, 0.7514, 0.2545], ["Ge", 0.3736, 0.1236, 0.2119], ["Ge", 0.3736, 0.6236, 0.2119], ["Ge", 0.8736, 0.1236, 0.2119], ["Ge", 0.8736, 0.6236, 0.2119], ["Si", 0.1264, 0.3764, 0.2119], ["Si", 0.1264, 0.8764, 0.2119], ["Si", 0.6264, 0.3764, 0.2119], ["Si", 0.6264, 0.8764, 0.2119], ["Si", 0.2486, 0.9986, 0.1703], ["Si", 0.2486, 0.4986, 0.1703], ["Si", 0.7486, 0.9986, 0.1703], ["Si", 0.7486, 0.4986, 0.1703], ["Ge", 0.0014, 0.2514, 0.1703], ["Ge", 0.0014, 0.7514, 0.1703], ["Ge", 0.5014, 0.2514, 0.1703], ["Ge", 0.5014, 0.7514, 0.1703], ["Ge", 0.1264, 0.1236, 0.1277], ["Ge", 0.3736, 0.3764, 0.1277], ["Ge", 0.1264, 0.6236, 0.1277], ["Ge", 0.3736, 0.8764, 0.1277], ["Ge", 0.6264, 0.1236, 0.1277], ["Ge", 0.8736, 0.3764, 0.1277], ["Ge", 0.6264, 0.6236, 0.1277], ["Ge", 0.8736, 0.8764, 0.1277], ["Ge", 0.0032, 0.9999, 0.0821], ["Ge", 0.2487, 0.2495, 0.0836], ["Ge", 0.0046, 0.5012, 0.0857], ["Ge", 0.2456, 0.7579, 0.0847], ["Ge", 0.4981, 0.9986, 0.083], ["Ge", 0.7454, 0.2573, 0.0838], ["Ge", 0.4995, 0.5053, 0.0831], ["Ge", 0.7463, 0.7543, 0.0824], ["Ge", 0.356, 0.1086, 0.0395], ["Ge", 0.3761, 0.6419, 0.043], ["Ge", 0.8725, 0.1294, 0.0422], ["Ge", 0.8794, 0.624, 0.0441], ["Si", 0.1418, 0.3938, 0.0439], ["Si", 0.1322, 0.8788, 0.0389], ["Si", 0.6242, 0.3853, 0.0401], ["Si", 0.6297, 0.888, 0.0383], ["Si", 0.2606, 0.9671, 0.989], ["Si", 0.2662, 0.516, 0.0003], ["Si", 0.7255, 0.04, 0.9996], ["Si", 0.773, 0.4936, 0.0019], ["Ge", 0.9981, 0.2796, 0.0079], ["Ge", 0.9878, 0.7649, 0.0011], ["Ge", 0.4965, 0.2369, 0.0056], ["Ge", 0.4868, 0.7762, 0.9963], ["O", 0.2611, 0.9011, 0.7849], ["Al", 0.4061, 0.5482, 0.5139], ["O", 0.7391, 0.8828, 0.7175], ["O", 0.6455, 0.6385, 0.8013], ["Al", 0.9936, 0.8153, 0.8129], ["Al", 0.5177, 0.7296, 0.8114], ["O", 0.513, 0.0138, 0.4766], ["O", 0.5599, 0.0006, 0.6473], ["O", 0.1894, 0.5804, 0.9648], ["Ca", 0.955, 0.2679, 0.6338], ["O", 0.6856, 0.3378, 0.728], ["Al", 0.1244, 0.566, 0.8365], ["O", 0.8643, 0.7027, 0.641], ["O", 0.569, 0.583, 0.7155], ["O", 0.7589, 0.3998, 0.8397], ["Al", 0.002, 0.8162, 0.4674], ["O", 0.6187, 0.139, 0.9922], ["Al", 0.3748, 0.4175, 0.8567], ["Al", 0.9839, 0.7222, 0.6747], ["Al", 0.6797, 0.6829, 0.9307], ["O", 0.7727, 0.1886, 0.631], ["Al", 0.9023, 0.3499, 0.8256], ["O", 0.6038, 0.3927, 0.9197], ["O", 0.1999, 0.025, 0.949], ["Al", 0.0399, 0.7813, 0.5608], ["O", 0.442, 0.0823, 0.7482], ["Al", 0.7341, 0.6983, 0.8394], ["O", 0.3217, 0.6705, 0.4967], ["O", 0.8889, 0.8844, 0.9914], ["O", 0.1516, 0.63, 0.8841], ["Al", 0.0681, 0.6014, 0.9281], ["Al", 0.3594, 0.3275, 0.6605], ["Ca", 0.9553, 0.9796, 0.6264], ["O", 0.6459, 0.6456, 0.4457], ["O", 0.0073, 0.7358, 0.9479], ["O", 0.8956, 0.5049, 0.4933], ["Al", 0.2256, 0.8237, 0.8316], ["Al", 0.8299, 0.2648, 0.7294], ["O", 0.3406, 0.1932, 0.6264], ["O", 0.8372, 0.105, 0.7243], ["O", 0.7497, 0.0489, 0.8729], ["O", 0.9779, 0.8728, 0.6913], ["O", 0.7034, 0.2362, 0.4738], ["Ca", 0.7528, 0.6245, 0.5066], ["Al", 0.3027, 0.1479, 0.8368], ["Ca", 0.3306, 0.6757, 0.9134], ["O", 0.5201, 0.4502, 0.8434], ["O", 0.6267, 0.8197, 0.8444], ["O", 0.7594, 0.9581, 0.5994], ["Al", 0.1306, 0.9782, 0.8939], ["O", 0.4921, 0.8256, 0.766], ["Al", 0.8022, 0.864, 0.56], ["O", 0.5281, 0.9681, 0.9021], ["O", 0.9186, 0.3531, 0.6938], ["O", 0.3429, 0.7061, 0.7059], ["O", 0.3152, 0.445, 0.5401], ["O", 0.948, 0.5929, 0.7034], ["O", 0.8302, 0.2458, 0.9168], ["Ca", 0.2366, 0.223, 0.925], ["Al", 0.8772, 0.946, 0.7279], ["O", 0.8904, 0.7159, 0.5618], ["O", 0.3136, 0.2873, 0.4702], ["Ca", 0.515, 0.2113, 0.492], ["O", 0.1836, 0.109, 0.8696], ["Al", 0.4593, 0.4037, 0.9392], ["Ca", 0.0548, 0.0964, 0.8045], ["O", 0.5294, 0.7134, 0.9478], ["Al", 0.2138, 0.8341, 0.6401], ["O", 0.1219, 0.7271, 0.4446], ["O", 0.386, 0.4488, 0.9848], ["O", 0.7529, 0.8212, 0.9168], ["O", 0.2618, 0.4832, 0.8242], ["Ca", 0.0472, 0.0879, 0.5123], ["O", 0.0944, 0.8434, 0.6065], ["O", 0.0512, 0.272, 0.9565], ["Ca", 0.6081, 0.4496, 0.7839], ["O", 0.3679, 0.1931, 0.5405], ["O", 0.5066, 0.4807, 0.4798], ["Al", 0.4141, 0.9188, 0.8713], ["Al", 0.6127, 0.4413, 0.6944], ["Al", 0.8481, 0.6081, 0.599], ["O", 0.2861, 0.2274, 0.698], ["Al", 0.4062, 0.9597, 0.7795], ["O", 0.7627, 0.0276, 0.9526], ["O", 0.5813, 0.7613, 0.622], ["O", 0.9057, 0.306, 0.7737], ["O", 0.9434, 0.934, 0.5513], ["Al", 0.2676, 0.301, 0.523], ["O", 0.3554, 0.2656, 0.8652], ["O", 0.3585, 0.8677, 0.4448], ["O", 0.4351, 0.9703, 0.5771], ["O", 0.7321, 0.585, 0.9675], ["O", 0.6919, 0.6089, 0.8836], ["Ca", 0.6558, 0.3516, 0.6101], ["O", 0.9261, 0.4766, 0.616], ["Al", 0.8786, 0.4894, 0.6701], ["Ca", 0.4457, 0.8558, 0.5161], ["O", 0.0833, 0.9085, 0.8443], ["O", 0.7094, 0.566, 0.5783], ["O", 0.8705, 0.3877, 0.987], ["O", 0.7253, 0.4926, 0.6617], ["Ca", 0.1699, 0.8506, 0.7286], ["O", 0.9301, 0.3274, 0.4419], ["O", 0.1342, 0.1333, 0.4442], ["O", 0.3617, 0.475, 0.9059], ["Al", 0.4635, 0.6842, 0.7368], ["O", 0.3608, 0.866, 0.9769], ["Al", 0.4261, 0.1289, 0.5838], ["O", 0.2884, 0.4738, 0.6549], ["Ca", 0.693, 0.7261, 0.6784], ["O", 0.0912, 0.8018, 0.5107], ["Al", 0.2306, 0.1165, 0.659], ["O", 0.3945, 0.7741, 0.8443], ["O", 0.1171, 0.2692, 0.5338], ["O", 0.4041, 0.3576, 0.7615], ["O", 0.2374, 0.9611, 0.6716], ["O", 0.5122, 0.3628, 0.6628], ["O", 0.3471, 0.7877, 0.6204], ["O", 0.4236, 0.6085, 0.7813], ["O", 0.0868, 0.1322, 0.6401], ["O", 0.9747, 0.4853, 0.9173], ["O", 0.9743, 0.9154, 0.7708], ["O", 0.4772, 0.6281, 0.5542], ["Al", 0.3468, 0.2134, 0.749], ["Ca", 0.0386, 0.4535, 0.5409], ["Al", 0.8684, 0.9135, 0.9394], ["Al", 0.651, 0.4566, 0.8732], ["O", 0.5766, 0.1762, 0.5852], ["O", 0.2626, 0.882, 0.886], ["Al", 0.3232, 0.4883, 0.7739], ["O", 0.1284, 0.6343, 0.5558], ["O", 0.6683, 0.7911, 0.5417], ["O", 0.4068, 0.0244, 0.8307], ["Al", 0.1667, 0.6573, 0.4995], ["Al", 0.9254, 0.353, 0.9351], ["Ca", 0.3012, 0.5956, 0.593], ["Al", 0.8793, 0.1268, 0.8862], ["Ca", 0.6233, 0.0448, 0.7113], ["O", 0.2433, 0.1761, 0.7881], ["O", 0.9863, 0.9675, 0.4593], ["Ca", 0.6319, 0.1741, 0.9194], ["O", 0.4418, 0.2487, 0.953], ["O", 0.9719, 0.0032, 0.9095], ["O", 0.8532, 0.7644, 0.4643], ["Ca", 0.0212, 0.46, 0.7502], ["O", 0.012, 0.4687, 0.8208], ["O", 0.9494, 0.2097, 0.8476], ["O", 0.1242, 0.71, 0.8086], ["Al", 0.2497, 0.588, 0.6907], ["Al", 0.6045, 0.6851, 0.5771], ["O", 0.8769, 0.7403, 0.8319], ["Al", 0.6669, 0.9215, 0.8828], ["O", 0.1186, 0.5131, 0.4797], ["Al", 0.4785, 0.8829, 0.6201], ["Al", 0.6692, 0.0774, 0.6144], ["O", 0.2119, 0.5168, 0.737], ["O", 0.1449, 0.7037, 0.6699]]}, "structure_after_r2scan": {"lattice_angstrom": [[11.229, 0.0, 0.0], [0.0, 11.229, 0.0], [0.0, 0.0, 32.966]], "sites_fractional": [["Ge", 0.0276, 0.0326, 0.4136], ["Ge", 0.2292, 0.2398, 0.4247], ["Ge", 0.979, 0.4769, 0.4446], ["Ge", 0.248, 0.7725, 0.4157], ["Ge", 0.4672, 0.9705, 0.4267], ["Ge", 0.771, 0.271, 0.4293], ["Ge", 0.5288, 0.5268, 0.428], ["Ge", 0.7468, 0.7355, 0.4189], ["Ge", 0.3727, 0.126, 0.384], ["Ge", 0.3712, 0.619, 0.3849], ["Ge", 0.8643, 0.1322, 0.3809], ["Ge", 0.8857, 0.6071, 0.3853], ["Si", 0.1168, 0.3883, 0.3878], ["Si", 0.1327, 0.8912, 0.3726], ["Si", 0.6391, 0.3864, 0.3852], ["Si", 0.6229, 0.8793, 0.3843], ["Si", 0.2596, 0.0103, 0.3365], ["Si", 0.2464, 0.4938, 0.3423], ["Si", 0.747, 0.9983, 0.3409], ["Si", 0.7537, 0.5017, 0.34], ["Ge", 0.0038, 0.2579, 0.3418], ["Ge", 0.9999, 0.749, 0.341], ["Ge", 0.5071, 0.2562, 0.3435], ["Ge", 0.5002, 0.749, 0.342], ["Ge", 0.1264, 0.1236, 0.298], ["Ge", 0.3736, 0.3764, 0.298], ["Ge", 0.1264, 0.6236, 0.298], ["Ge", 0.3736, 0.8764, 0.298], ["Ge", 0.6264, 0.1236, 0.298], ["Ge", 0.8736, 0.3764, 0.298], ["Ge", 0.6264, 0.6236, 0.298], ["Ge", 0.8736, 0.8764, 0.298], ["Ge", 0.0014, 0.9986, 0.2545], ["Ge", 0.2486, 0.2514, 0.2545], ["Ge", 0.0014, 0.4986, 0.2545], ["Ge", 0.2486, 0.7514, 0.2545], ["Ge", 0.5014, 0.9986, 0.2545], ["Ge", 0.7486, 0.2514, 0.2545], ["Ge", 0.5014, 0.4986, 0.2545], ["Ge", 0.7486, 0.7514, 0.2545], ["Ge", 0.3736, 0.1236, 0.2119], ["Ge", 0.3736, 0.6236, 0.2119], ["Ge", 0.8736, 0.1236, 0.2119], ["Ge", 0.8736, 0.6236, 0.2119], ["Si", 0.1264, 0.3764, 0.2119], ["Si", 0.1264, 0.8764, 0.2119], ["Si", 0.6264, 0.3764, 0.2119], ["Si", 0.6264, 0.8764, 0.2119], ["Si", 0.2486, 0.9986, 0.1703], ["Si", 0.2486, 0.4986, 0.1703], ["Si", 0.7486, 0.9986, 0.1703], ["Si", 0.7486, 0.4986, 0.1703], ["Ge", 0.0014, 0.2514, 0.1703], ["Ge", 0.0014, 0.7514, 0.1703], ["Ge", 0.5014, 0.2514, 0.1703], ["Ge", 0.5014, 0.7514, 0.1703], ["Ge", 0.1264, 0.1236, 0.1277], ["Ge", 0.3736, 0.3764, 0.1277], ["Ge", 0.1264, 0.6236, 0.1277], ["Ge", 0.3736, 0.8764, 0.1277], ["Ge", 0.6264, 0.1236, 0.1277], ["Ge", 0.8736, 0.3764, 0.1277], ["Ge", 0.6264, 0.6236, 0.1277], ["Ge", 0.8736, 0.8764, 0.1277], ["Ge", 0.0019, 0.9972, 0.0825], ["Ge", 0.2486, 0.2463, 0.0838], ["Ge", 0.0045, 0.4993, 0.0861], ["Ge", 0.2461, 0.7557, 0.085], ["Ge", 0.4966, 0.996, 0.083], ["Ge", 0.7454, 0.2544, 0.0838], ["Ge", 0.4992, 0.5025, 0.0835], ["Ge", 0.7473, 0.751, 0.0826], ["Ge", 0.3499, 0.1007, 0.0392], ["Ge", 0.3703, 0.6327, 0.043], ["Ge", 0.8676, 0.1209, 0.0417], ["Ge", 0.8742, 0.6143, 0.0437], ["Si", 0.1365, 0.386, 0.0438], ["Si", 0.1249, 0.8692, 0.0392], ["Si", 0.6186, 0.3777, 0.04], ["Si", 0.6246, 0.8792, 0.0385], ["Si", 0.2523, 0.9547, 0.9899], ["Si", 0.2616, 0.504, 0.0002], ["Si", 0.7176, 0.0313, 0.0002], ["Si", 0.7671, 0.4817, 0.0017], ["Ge", 0.9921, 0.2702, 0.0085], ["Ge", 0.9839, 0.7524, 0.0002], ["Ge", 0.4909, 0.2277, 0.0064], ["Ge", 0.4796, 0.7665, 0.9967], ["O", 0.2438, 0.8797, 0.786], ["Al", 0.3906, 0.5393, 0.5125], ["O", 0.7245, 0.8569, 0.7173], ["O", 0.6291, 0.6184, 0.8014], ["Al", 0.9789, 0.7919, 0.8134], ["Al", 0.5021, 0.7098, 0.8111], ["O", 0.5065, 0.0077, 0.4765], ["O", 0.5461, 0.9818, 0.6476], ["O", 0.1853, 0.5643, 0.9637], ["Ca", 0.9449, 0.2522, 0.6306], ["O", 0.6689, 0.3189, 0.7266], ["Al", 0.1114, 0.5427, 0.836], ["O", 0.8493, 0.6868, 0.6405], ["O", 0.5506, 0.564, 0.7149], ["O", 0.7466, 0.3815, 0.8391], ["Al", 0.9903, 0.8105, 0.4665], ["O", 0.6144, 0.1327, 0.992], ["Al", 0.3626, 0.3968, 0.8569], ["Al", 0.9683, 0.7019, 0.6744], ["Al", 0.6689, 0.6659, 0.9305], ["O", 0.7632, 0.1714, 0.6294], ["Al", 0.8879, 0.3283, 0.8241], ["O", 0.5947, 0.3742, 0.9196], ["O", 0.1893, 0.0072, 0.9492], ["Al", 0.0254, 0.7709, 0.5603], ["O", 0.4248, 0.0605, 0.7483], ["Al", 0.7179, 0.6789, 0.8393], ["O", 0.3117, 0.6669, 0.4966], ["O", 0.8811, 0.8674, 0.9902], ["O", 0.1441, 0.6106, 0.8828], ["Al", 0.0622, 0.5843, 0.9274], ["Al", 0.3432, 0.3086, 0.6601], ["Ca", 0.9377, 0.9627, 0.6274], ["O", 0.6341, 0.6431, 0.4447], ["O", 0.0056, 0.7193, 0.9474], ["O", 0.8885, 0.4993, 0.4898], ["Al", 0.2099, 0.7999, 0.8328], ["Al", 0.8119, 0.2426, 0.7276], ["O", 0.3241, 0.1746, 0.6263], ["O", 0.8176, 0.0816, 0.7238], ["O", 0.7355, 0.0314, 0.8732], ["O", 0.9635, 0.8512, 0.6922], ["O", 0.6906, 0.2343, 0.4718], ["Ca", 0.7437, 0.6135, 0.5045], ["Al", 0.2878, 0.1289, 0.8372], ["Ca", 0.3221, 0.6575, 0.9138], ["O", 0.5084, 0.4245, 0.8429], ["O", 0.6132, 0.8023, 0.8436], ["O", 0.7434, 0.9405, 0.5995], ["Al", 0.1168, 0.9574, 0.8945], ["O", 0.4754, 0.8062, 0.7659], ["Al", 0.7873, 0.8492, 0.5597], ["O", 0.5141, 0.9484, 0.9017], ["O", 0.902, 0.3302, 0.692], ["O", 0.3242, 0.6871, 0.7065], ["O", 0.2961, 0.4361, 0.5378], ["O", 0.9345, 0.5706, 0.7022], ["O", 0.8224, 0.2292, 0.9161], ["Ca", 0.2266, 0.202, 0.9258], ["Al", 0.861, 0.9228, 0.7284], ["O", 0.8766, 0.7026, 0.5615], ["O", 0.3049, 0.2752, 0.4701], ["Ca", 0.5045, 0.2037, 0.4912], ["O", 0.1688, 0.0877, 0.8696], ["Al", 0.4503, 0.3871, 0.9392], ["Ca", 0.0442, 0.0693, 0.8053], ["O", 0.5204, 0.6988, 0.9486], ["Al", 0.1978, 0.8175, 0.6404], ["O", 0.1156, 0.7288, 0.4438], ["O", 0.3819, 0.4383, 0.9846], ["O", 0.7407, 0.8045, 0.9161], ["O", 0.2491, 0.4601, 0.8241], ["Ca", 0.0324, 0.0767, 0.5124], ["O", 0.0786, 0.8292, 0.6068], ["O", 0.0428, 0.2565, 0.957], ["Ca", 0.5965, 0.4277, 0.7837], ["O", 0.3591, 0.1859, 0.541], ["O", 0.4923, 0.4767, 0.4777], ["Al", 0.3992, 0.8991, 0.8716], ["Al", 0.595, 0.423, 0.6938], ["Al", 0.8346, 0.5932, 0.5983], ["O", 0.2715, 0.2082, 0.6981], ["Al", 0.388, 0.9394, 0.78], ["O", 0.7507, 0.0118, 0.9531], ["O", 0.5659, 0.7442, 0.6207], ["O", 0.8851, 0.2879, 0.7719], ["O", 0.9278, 0.9209, 0.5515], ["Al", 0.256, 0.2886, 0.5223], ["O", 0.3402, 0.2457, 0.8661], ["O", 0.3544, 0.8624, 0.4442], ["O", 0.422, 0.9564, 0.5765], ["O", 0.7298, 0.5701, 0.966], ["O", 0.6744, 0.5909, 0.8833], ["Ca", 0.6437, 0.3345, 0.6099], ["O", 0.9095, 0.4606, 0.6156], ["Al", 0.8625, 0.4681, 0.6694], ["Ca", 0.4401, 0.8472, 0.5144], ["O", 0.0683, 0.8838, 0.8452], ["O", 0.6968, 0.5509, 0.5771], ["O", 0.8633, 0.3755, 0.9865], ["O", 0.7089, 0.476, 0.6617], ["Ca", 0.1551, 0.827, 0.7292], ["O", 0.92, 0.3244, 0.4388], ["O", 0.1252, 0.1272, 0.4435], ["O", 0.3545, 0.4586, 0.9054], ["Al", 0.446, 0.6648, 0.7368], ["O", 0.3544, 0.856, 0.9775], ["Al", 0.4125, 0.1147, 0.5837], ["O", 0.271, 0.4543, 0.6544], ["Ca", 0.6759, 0.7038, 0.6771], ["O", 0.076, 0.7944, 0.5104], ["Al", 0.2152, 0.0975, 0.6595], ["O", 0.3804, 0.7538, 0.8444], ["O", 0.1052, 0.2561, 0.5328], ["O", 0.3901, 0.3368, 0.7613], ["O", 0.2214, 0.9426, 0.6728], ["O", 0.4954, 0.3459, 0.6616], ["O", 0.3319, 0.7735, 0.6206], ["O", 0.4073, 0.5891, 0.7813], ["O", 0.0713, 0.1133, 0.641], ["O", 0.9699, 0.4672, 0.9165], ["O", 0.9584, 0.8938, 0.7716], ["O", 0.4624, 0.6095, 0.5544], ["Al", 0.3324, 0.1932, 0.749], ["Ca", 0.0319, 0.4448, 0.5359], ["Al", 0.8542, 0.8986, 0.9392], ["Al", 0.6388, 0.4369, 0.8729], ["O", 0.563, 0.1604, 0.5866], ["O", 0.2488, 0.8617, 0.8866], ["Al", 0.3092, 0.467, 0.7738], ["O", 0.1156, 0.6264, 0.5545], ["O", 0.6539, 0.7766, 0.5408], ["O", 0.3906, 0.0046, 0.831], ["Al", 0.1563, 0.6546, 0.4981], ["Al", 0.9172, 0.3365, 0.9349], ["Ca", 0.2855, 0.583, 0.5921], ["Al", 0.8667, 0.1089, 0.8854], ["Ca", 0.6053, 0.0139, 0.7129], ["O", 0.2291, 0.1556, 0.7883], ["O", 0.9749, 0.9619, 0.4585], ["Ca", 0.6219, 0.1578, 0.92], ["O", 0.4323, 0.2336, 0.9537], ["O", 0.9585, 0.9856, 0.9089], ["O", 0.8412, 0.7595, 0.4634], ["Ca", 0.0068, 0.4353, 0.7487], ["O", 0.0004, 0.4441, 0.8195], ["O", 0.9336, 0.1871, 0.8451], ["O", 0.109, 0.6871, 0.8083], ["Al", 0.2332, 0.5682, 0.6904], ["Al", 0.5903, 0.6684, 0.5757], ["O", 0.8618, 0.7168, 0.832], ["Al", 0.6527, 0.9034, 0.8825], ["O", 0.1099, 0.5137, 0.4767], ["Al", 0.464, 0.8667, 0.6192], ["Al", 0.6556, 0.0607, 0.615], ["O", 0.198, 0.4955, 0.7368], ["O", 0.1293, 0.6841, 0.6691]]}, "definitions": "The barrier for holes is the channel's valence edge less the insulator's, and that for electrons is the insulator's conduction edge less the channel's. By our own rule, the glass's valence edge passes over one filled level for every 20 anions, which in oxides usually puts it 0.2 to 0.7 eV under the highest, and with nitrogen can put it further. Its conduction edge passes over up to as many empty levels that are spread over fewer than ten atoms.", "run_times": ["r²SCAN and HSE06 on the channel's crystal in our DFT code (8 atoms): 227 s on 16 vCPUs (AMD EPYC).", "melt, quench and vibrations of the glass with PET-MAD, 6 runs (120 atoms): 1,281 to 2,503 s each on 4 vCPUs (AMD EPYC, Intel Xeon).", "r²SCAN relaxation of the glass in our DFT code, 6 runs (120 atoms): 113 to 518 s each on 16 vCPUs (AMD EPYC, Intel Xeon).", "levels of the glass in our DFT code, once with HSE06 and twice with dielectric-dependent PBE0, 6 runs (120 atoms): 210 to 281 s each on 16 vCPUs (AMD EPYC).", "melt and quench of the insulator on the channel with PET-MAD, 10 runs (245 atoms): 531 to 1,505 s each on 16 vCPUs (AMD EPYC, Intel Xeon).", "r²SCAN relaxation of the stack in our DFT code, 10 runs (245 atoms): 160 to 1,078 s each on 16 vCPUs (AMD EPYC, Intel Xeon)."]}